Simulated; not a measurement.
{"formula": "CoN2F2", "space_group": "P-3m1", "property": "refractive index and optical absorption", "method": {"name": "r²SCAN+rVV10 by independent particles, moved to HSE06's gap, without excitons, local fields, phonons or spin–orbit coupling", "program": "dft", "known_error": "We have no test on magnets, and in our tests on 54 other crystals with direct gaps over 1.2 eV, it missed the refractive index measured below the gap by 3% on average."}, "notes": ["The onsets share the error of HSE06's gap. In our tests on 44 magnetic insulators of 3d metals, HSE06 missed the measured gap, mostly an edge of absorption, by 0.7 eV on average, and was usually too wide.", "The remaining notes are on the crystal's structure and ground state.", "Without a U, the gap in r²SCAN+rVV10 of a compound with moments on an open d shell can be several times too narrow.", "r²SCAN+rVV10 can choose the wrong magnetic order, or give one to a crystal that really has none."], "caution": "Some of these results are doubtful; see the notes after them.", "values": {"refractive_index_at_long_wavelengths": 1.46, "electronic_permittivity": 2.14, "refractive_index_at_589_nm": 1.47, "refractive_index_at_589_nm_by_polarisation": {"across c": 1.44, "along c": 1.52}, "birefringence_at_long_wavelengths": 0.078, "birefringence_at_589_nm": 0.079, "abbe_number": 89, "onset_of_direct_absorption_at_1_per_μm_eV": 6.35, "onset_above_band_gap_eV": 1.14, "onset_of_direct_absorption_at_10_per_μm_eV": 7.79, "direct_absorption_at_589_nm_per_μm": 0, "efficiency_of_an_ideal_solar_cell_0.5_μm_thick_by_direct_absorption_percent": 0.0}, "structure": {"cell": {"a": 3.197, "c": 7.674}, "sites": [["Co", "1a", 0, 0, 0], ["N", "2c", 0, 0, 0.4288], ["F", "2d", "1/3", "2/3", 0.1176]], "relaxed_in": "r²SCAN+rVV10", "starting_structure": "a calculated one from the Alexandria database"}, "ground_state": {"method": "r²SCAN+rVV10", "program": "dft", "energy_above_hull_meV_per_atom": 69, "magnetic_order": "antiferromagnetic"}, "notes_on_the_results": {"notes": ["Every transition is moved up by 3.18 eV, which makes the least direct gap 5.20 eV, as in HSE06. That is also its band gap.", "The transition across r²SCAN+rVV10's least direct gap is forbidden or nearly so: its Kane energy 2|p|²/m is under 0.01 eV. No transition at that point up to 3.0 eV higher has a mean Kane energy of 1 eV.", "Direct absorption that is under 1 per μm, but can still matter in a thick piece, begins at the least direct gap of 5.20 eV.", "Some polarisation reaches 1 per μm at 5.37 eV, but from 5.48 to 6.31 eV none does, and only at 7.51 eV do they all. By axis, it is first reached at 5.39 eV across c and 7.46 eV along c. In between, the strongest absorption falls back to 0.00 per μm, at 5.74 eV.", "Up to 12 eV, the mean ε₂, smoothed, has 5 peaks, of which the lowest in energy and the most prominent are 0.16 at 6.6 eV, 0.36 at 8.2 eV, 1.3 at 10.3 eV and 1.2 at 11.4 eV.", "The shift exceeds the gap that it corrects, so the strength of the absorption near the edge is uncertain. Where that absorption is strong, the index is uncertain too, even at long wavelengths. In a magnet one shift for all transitions is crude, and those within an ion's own shell, which colour many such crystals, are missing. Its magnetic order, with its orbitals, has less symmetry than the given structure, and so adds to any difference between polarisations. Domains, or warmth, would average that part out. Local fields would lower the index and the absorption most for light polarised perpendicular to its layers. In our tests on four layered semiconductors, that index less the one within the layers was 0.2 to 0.6 too high, so a large birefringence may be half the real one, and a small one many times too small or of the wrong sign.", "A weaker band lies below the main absorption, and the onset at 1 per μm may be either's.", "The remaining notes are on the crystal's structure and ground state.", "The crystal's relaxation began in space group C2/m with 5 atoms in the primitive cell, and ended within 0.03 Å of the higher symmetry of space group P-3m1."]}, "run_times": {"this_property": ["HSE06 single point with band energies (20 atoms, 36 k-points, bands at 7 k-points, spin-polarised): 76 s on 16 vCPUs (AMD EPYC).", "r²SCAN+rVV10 single point with independent-particle optics, 2 runs (20 atoms, 144 k-points, spin-polarised): 63 s (1 k-point for the optics, 49 empty bands) and 15 min (79 empty bands) on 16 vCPUs (AMD EPYC).", "Together these used 4.6 vCPU-hours."]}}